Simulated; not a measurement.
{"formula": "CsAgTeF6", "space_group": "P1", "property": "effective masses", "method": {"name": "r²SCAN without spin–orbit coupling or phonons, as the bare bands' conductivity masses, averaged over each edge's carriers at 300 K", "program": "The DFT code and BoltzTraP2 26.3.1", "known_error": "We have no test on bands as narrow as its holes', whose masses depend strongly on the functional, and whose real carriers often hop as small polarons, while in our tests the electrons' masses of 12 semiconductors were 8% off HSE06's."}, "notes": ["A carrier's mass is the harmonic mean over directions.", "The distance to the next band is the least at one k-point, among the states within 0.1 eV of the edge.", "Spin–orbit coupling on its heavy atoms can change the masses markedly.", "Values are capped at 50 mₑ. A heavier mass is only rough, and the interpolation's noise can make it far too light.", "Coordinates of k are in the reciprocal axes of the conventional cell.", "The remaining notes are on the crystal's structure and ground state.", "r²SCAN puts Cu's and Ag's filled d levels too high, so such a compound's gap is typically 1 to 2 eV too narrow, and can close."], "caution": "Some of these results are doubtful; see the notes after them.", "values": {"electron_mass_mₑ": 1.6, "electron_masses_by_direction_mₑ": {"at 19° from [1−11]": 1.1, "at 23° from [10−1]": 1.8, "at 8° from [011]": 2.9}, "electron_density_of_states_mass_mₑ": 1.6, "effective_density_of_conduction_states_at_300_K_per_cm3": 5.1e+19, "conduction_bottom_at": "zone-boundary point k = (0, 0, 0.5)", "distance_to_the_next_conduction_band_eV": 1.19, "hole_mass_mₑ": 13, "hole_masses_by_direction_mₑ": {"along [011]": 5.1, "normal to the bc plane": 30, "at 2° from [01−1]": "over 50"}, "hole_density_of_states_mass_mₑ": 15, "effective_density_of_valence_states_at_300_K_per_cm3": 1.5e+21, "valence_top_at": "zone-boundary point k = (0.5, 0, −0.5)", "distance_to_the_next_valence_band_eV": 0.5}, "structure": {"cell": {"a": 4.668, "b": 6.306, "c": 6.503, "alpha": 113.01, "beta": 91.71, "gamma": 89.64}, "sites": [["Cs", "1a", 0, 0, 0], ["Ag", "1a", 0.5862, 0.3156, 0.6798], ["Te", "1a", 0.5813, 0.6648, 0.3588], ["F", "1a", 0.4705, 0.3302, 0.2806], ["F", "1a", 0.4825, 0.6585, 0.0487], ["F", "1a", 0.4653, 1.0056, 0.7197], ["F", "1a", 0.9037, 0.51, 0.1929], ["F", "1a", 0.8054, 0.6008, 0.5979], ["F", "1a", 0.8487, 0.9233, 0.4086]], "relaxed_in": "r²SCAN", "starting_structure": "a calculated one from the Alexandria database"}, "ground_state": {"method": "r²SCAN", "program": "dft", "energy_above_hull_meV_per_atom": 82, "magnetic_order": "none"}, "notes_on_the_results": {"notes": ["Holes, whose edge lies at the zone-boundary point k = (0.5, 0, −0.5): 5.14 mₑ along [011], 29.6 normal to the bc plane and 340 at 2° from [01−1], with a harmonic mean of 13.0. Their density-of-states mass, with all bands and valleys, is 15.2 mₑ. At the edge's own wavevector, the next band lies 0.53 eV lower. Among the states within 0.1 eV of the edge, that vertical distance falls to about 0.50 eV.", "HSE06 puts the valence top at zone-boundary point k = (0.5, −0.5, 0), so the holes' masses may differ from these.", "The remaining notes are on the crystal's structure and ground state.", "The crystal's relaxation moved far from the starting structure."]}, "run_times": {"this_property": ["r²SCAN single point with band energies, 5 runs (9 atoms, 60 k-points): from 13 s (bands at 158 k-points) to 22 s (bands at 320 k-points) on 16 vCPUs (Intel Xeon), summing to 89 s.", "r²SCAN single point with band energies (9 atoms, 60 k-points, bands at 1 k-point): 17 s on 4 vCPUs (Intel Xeon).", "BoltzTraP2, band interpolation and Boltzmann transport (9 atoms, 2 bands, 543 irreducible k-points): 7 s on 4 vCPUs (AMD EPYC).", "Together these used 25 vCPU-minutes."]}}